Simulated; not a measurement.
{"defect": "a dangling bond on Si, backed by two N and one O", "passivant": "S", "place": "4.1 Å into the amorphous Si₄O₅N₂ from interface 1, Si(001) under Si₄O₅N₂", "stack": "Si₄O₅N₂ on Si(001)", "series": ["one dangling bond's passivants (at H148, a dangling bond on Si, backed by two N and one O) in a stack of Si₄O₅N₂ on Si(001), by the passivant", "S on the dangling bonds in a stack of Si₄O₅N₂ on Si(001)"], "model": "The clean cell has 236 atoms and is 11.5 × 11.5 Å in the plane. It repeats 18 Å of Si and 11 Å of amorphous Si₄O₅N₂, with no vacuum. In the plane the Si has r²SCAN's lattice constant (a = 5.444 Å). The film is one small, fully bonded network of about 2.4 g/cm³, which stands in for the glass. The channel's atoms with one, two and three bonds to O or N number 4, 4 and 1 at interface 1, and 4, 5 and 3 at interface 2. The cell is one of 48 networks that were annealed by switching bonds under a model of springs, with six H atoms on chosen sorts of site. The learned potential PET-MAD relaxed the lowest, and r²SCAN chose among eight for a low energy, a clean gap, a small field in the channel and a usual density. The cell was aged until 47 anneals and pushes with PET-MAD proposed nothing that r²SCAN put 0.01 eV lower. r²SCAN then relaxed its atoms and its period. A real interface has many local structures, and this is only one.", "method": "Plane-wave PAW DFT in our DFT code, with waves that fade out about a cutoff of 510 eV and end at 561, the one k-point (¼, ¼, ¼) and 0.01 eV of Gaussian smearing. The meta-GGA r²SCAN and the screened hybrid HSE06 each relaxed all the atoms, at a fixed lattice. The learned potential PET-MAD, which knows no charge, relaxed 10 starts of the bare defect and 42 with the passivant, and proposed their forms. Rough neutral single points, and then the relaxed states' orbitals, suggested which charges could be stable with the Fermi level between about -1.6 and 2.7 eV on HSE06's scale below. No charge past ±4 was tried, nor past ±2 in a cell that differs from the clean one only by an O atom or an added H. r²SCAN relaxed the likeliest forms, and any that were built by rule, with the charge +1, 0 or −1 when bare and +1, 0 or −1 with the passivant. In each charge that the passivated one held, it also relaxed any new form among the lowest two that another learned potential found from those forms and 32 or more distortions. For the passivated defect that search had two rounds, whose starts and forms are counted together, repeats included. The second had more and other distortions, and handed up to twice as many forms to r²SCAN. HSE06 relaxed the lowest of them, and further starts. Each charge's lowest state was then solved again with a free spin and a search for lower electronic states. A charge counts only if it stays at the defect, and its periodic images are removed by this study's own solution of Komsa and Pasquarello's model for layered dielectrics. The single points are only of the charges that HSE06 holds. So small a cell can't show a shallow level. A layer's band edges are calculated apart, in the same functional on a k-mesh, and lined up by the potential at its inner atoms. They are the bulk material's, and lack a thin layer's confinement, though a monolayer's are those of the lone sheet. A crystal's have r²SCAN's shift from spin–orbit coupling, which nothing else has, and a glass's lie in the tails of its bands. No energy has vibrations or temperature.", "known_errors": "Against 10 measured activation energies of H₂'s reaction with dangling bonds and of the H's loss, with zero-point terms, HSE06 was 0.35 eV off on average (16% of their size). That missed our marks, but beat predicting no change between like cases. The others' mean misses were: HISS 0.36 eV (17%), r²SCAN 0.39 eV (18%). At the Si and Ge of a channel, its barriers counted from H₂ in the gas were on average 0.33 eV too low (21%), and its energies to free an H atom 0.48 eV too high (18%). Some of the measured barriers count from H₂ dissolved in the oxide, which could move that first error by 0.1 eV (6%) either way. Those are all in Si, SiGe, SiC or SiO₂, and no other material's, passivant's or step's energy was checked. r²SCAN's anharmonic X–H stretches were on average 2.6% from 12 measured ones, some of them on free surfaces. That failed our check, as it did no better between like cases than predicting no change. Against 10 measured levels of dangling bonds at Si and SiC under SiO₂, HSE06 was 0.58 eV off on average (28% of the gap). That failed our check, as it did no better between like cases than predicting no change. On Si its +1/0 levels were on average 0.31 eV too low (28%), and its 0/−1 levels 0.13 eV too high (12%). On SiC those of a C adatom over a second-layer C, which may not be the measured centre, were 2.01 eV too high (62%). Against 46 measured levels of main-group defects in bulk crystals, placed in the middle of such stacks' channels, HSE06 gave a value for 43, and was 0.13 eV off on average (7% of the gap). That missed our marks, but beat predicting no change between like cases. Against 24 measured levels of transition metals placed likewise, HSE06 was 0.18 eV off on average (13% of the gap). That passed our check. Against 9 measured levels in insulators, which are less surely assigned, HSE06 gave a value for 7, and was 0.54 eV off on average (8% of the insulator's calculated gap), mostly too low. That missed our marks, but beat predicting no change between like cases. Against 36 measured valence offsets at insulators, HSE06 was 0.73 eV off on average (36% of their size), mostly too low. That missed our marks, but beat predicting no change between like cases. HSE06's isotropic hyperfine couplings were a median of 22% from 9 measured ones. That missed our marks, but beat predicting no change between like cases. A 4×4 k-mesh moved r²SCAN's formation energies of seven defects by up to 0.03 eV (about 1%) in a stack on Si that is 12 Å wide, and a Si vacancy's by 0.18 eV (about 5%) in one of 11 Å. The search for forms had one round unless the method says two, and it can miss a lower one, above all in a glass. After one round, a harder search put some charge over 0.1 eV lower in r²SCAN in 18 of 70 random defects, by 0.55 eV on average (19% of those formation energies) and up to 1.3. After two, a third round did so in 8 of 50 others, by 0.47 eV on average (23% of those formation energies) and up to 1.0. A state with fewer than two unpaired electrons had our DFT code's light search for lower electronic states, and its standard one lowered none of 180 such states. In 139 defects, VASP's r²SCAN levels on the same structures differed by 0.02 eV on average (0.8% of the first layer's HSE06 gap). In 73 cases drawn at random, a wider search from another seed found a passivated form over 0.1 eV lower in r²SCAN for 21, by up to 3.44 eV (74% of its binding energy). In 69 cases, VASP's r²SCAN binding energy on the same structures differed by 0.03 eV on average (0.5%).", "notes": ["The stack was built round an H atom at this site, so a larger passivant may have less room than one that was there as the insulator grew.", "In each charge the search preferred forms in which the passivant stays as a cap on that atom. One with other bonds can be lower.", "In HSE06 the passivant isn't only a cap, as it also bonds to other atoms: in charge +1, Si118; in charge −1, Si155. Such a charge's energies aren't those of one bond.", "Bare: The defect may have further levels in its own layer's wider gap, since a charge whose orbital lies in the bands of Si can't be kept on it here.", "Bare: At a level outside the gap of Si, one of the two charges would in time give its carrier to those bands. It stays at the defect here, since this thin cell's gap is wider or its own atoms hold it.", "With the passivant: In HSE06's charge +1 the defect's rebonding has left Si112 short of a bond, about 6 Å away and 1.4 Å into the Si from interface 1, Si(001) under Si₄O₅N₂. A carrier on such an atom counts as staying at the defect, but the place given and the model of the images don't follow it there. ", "With the passivant: The defect may have further levels in its own layer's wider gap, since a charge whose orbital lies in the bands of Si can't be kept on it here."], "conventions": "Edges, levels and orbitals count from each functional's own valence edge of Si, where that layer comes nearest to the bare defect. A built-in field makes that edge vary with depth, which moves any energy that changes the charge. A binding energy is what it takes to remove the passivant, and a reaction energy is negative where passivation gives energy off. A solid element has its r²SCAN structure, a dense k-mesh, and no spin unless it's Cr, Mn, Fe, Co or Ni. An energy at an edge or at mid-gap has the Fermi level there in Si, and each defect in its lowest held charge. Atoms keep their numbers in the clean stack, added ones follow those, and z runs across the layers. Each near atom is at its periodic image nearest the defect, so a bond may cross the cell's edge. An IAO charge is an atom's charge in our DFT code's intrinsic atomic orbitals.", "band_edges_eV": {"HSE06": {"Si": {"valence": 0.0, "conduction": 1.13}, "amorphous Si₄O₅N₂": {"valence": -2.36, "conduction": 3.64}}, "HISS": {"Si": {"valence": 0.0, "conduction": 1.41}, "amorphous Si₄O₅N₂": {"valence": -2.69, "conduction": 4.17}}, "TASK": {"Si": {"valence": 0.0, "conduction": 1.0}, "amorphous Si₄O₅N₂": {"valence": -2.26, "conduction": 4.36}}, "r²SCAN": {"Si": {"valence": 0.0, "conduction": 0.76}, "amorphous Si₄O₅N₂": {"valence": -1.97, "conduction": 3.07}}, "G₀W₀ from HSE06, in the bulk crystal, on HSE06's scale, with no like correction to the defect's levels": {"known_error": "G₀W₀'s edges aren't shown to be better than the hybrids'. It has no vertex terms or vibrations, its gap of Si is 1.41 eV, or 26% over the 1.12 measured at room temperature, and a start from r²SCAN made seven crystals' gaps 6 to 15% narrower.", "Si": {"valence": -0.55, "conduction": 0.86}}}, "binding_energy_eV": {"against a free S atom": {"with both in charge +1": {"HSE06": 2.56, "HISS": 2.47, "r²SCAN": 2.79}, "with both in charge −1": {"HSE06": 3.24, "HISS": 3.28, "r²SCAN": 3.41}, "at the valence edge": {"HSE06": 2.44, "HISS": 2.47, "r²SCAN": 2.34}, "at mid-gap": {"HSE06": 2.49, "HISS": 2.3, "r²SCAN": 2.72}, "at the conduction edge": {"HSE06": 3.06, "HISS": 3.01, "r²SCAN": 3.1}}}, "reaction_energy_at_mid-gap_eV": {"exchanging atoms with orthorhombic S₈": {"HSE06": 0.35, "HISS": 0.39, "r²SCAN": 0.22}, "from H₂S, giving off H₂": {"HSE06": 0.78, "HISS": 0.88, "r²SCAN": 0.51}}, "effect on the gap of Si": {"bare, it is neutral across the gap; with the passivant, it has a deep level in the gap": ["HSE06"], "bare, it has a deep level in the gap; with the passivant, it has a deep level in the gap": ["HISS"], "bare, it is neutral across the gap; with the passivant, it has the charge −1 across the gap, as a fixed charge or an ionised acceptor": ["TASK", "r²SCAN"]}, "lowest_held_charges_as_the_Fermi_level_rises_through_that_gap": {"bare": {"HSE06": ["0"], "HISS": ["+1", "0"], "TASK": ["0"], "r²SCAN": ["0"]}, "passivated": {"HSE06": ["+1", "−1"], "HISS": ["+1", "−1"], "TASK": ["−1"], "r²SCAN": ["−1"]}}, "charge_transition_levels_eV": {"bare": {"+1/0": {"HSE06": -0.12, "HISS": 0.05, "TASK": -0.55, "r²SCAN": -0.46}, "0/−1": {"HSE06": 1.31, "HISS": 1.68, "TASK": 1.19, "r²SCAN": 1.07}}, "passivated": {"+1/−1": {"HSE06": 0.26, "HISS": 0.46, "TASK": -0.03, "r²SCAN": -0.01}}}, "agreement_of_the_functionals": {"spread_of_the_binding_energy_at_mid-gap": "0.42 eV, or 17% of HSE06's binding energy", "all_give_the_reaction_with_the_elements_one_sign": true}, "bare_at_mid-gap_in_HSE06": [{"charge": "0", "net_spin_moment_mu_B": 1, "atoms": [{"atom": "Si147", "bonds_angstrom": {"O186": 1.632, "N140": 1.735, "N132": 1.782}, "bond_angles_degrees": [88.8, 110.2, 124.1], "iao_charge": 1.22, "iao_charge_in_the_clean_stack": 1.41}], "largest_move_of_a_host_atom_angstrom": {"within 5 Å": 1.08, "beyond": 0.09}, "hirshfeld_spins": {"Si147": 0.67}, "hyperfine_couplings_MHz": [{"atom": "Si147", "isotope": "Si-29", "isotropic": -1045.5, "principal_values": [-1158.6, -990.1, -987.8]}, {"atom": "O186", "isotope": "O-17", "isotropic": -111.1, "principal_values": [-132.0, -101.5, -99.6]}, {"atom": "N132", "isotope": "N-14", "isotropic": 31.8, "principal_values": [27.7, 28.0, 39.7]}, {"atom": "Si183", "isotope": "Si-29", "isotropic": -28.6, "principal_values": [-32.6, -26.6, -26.6]}], "localised_orbitals": [{"eV": -0.97, "spin": "up", "filling": 1.0, "share_on_the_near_atoms": 0.84, "largest_shares": {"Si147": 0.5, "N132": 0.1, "N140": 0.08, "O186": 0.08}}, {"eV": 2.08, "spin": "down", "filling": 0.0, "share_on_the_near_atoms": 0.43, "largest_shares": {"Si147": 0.26}}], "included_correction_for_periodic_images_eV": 0.0}], "passivated_in_HSE06": [{"charge": "+1", "net_spin_moment_mu_B": 0, "atoms": [{"atom": "S237", "bonds_angstrom": {"Si118": 2.092, "Si147": 2.132}, "bond_angles_degrees": [96.6], "iao_charge": -0.39}, {"atom": "Si147", "bonds_angstrom": {"O186": 1.615, "N140": 1.71, "N132": 1.802, "S237": 2.132}, "bond_angles_degrees": [87.3, 99.7, 105.1, 107.8, 121.4, 133.7], "iao_charge": 1.46, "iao_charge_in_the_clean_stack": 1.41}, {"atom": "Si112", "bonds_angstrom": {"H119": 1.478, "Si104": 2.261, "Si103": 2.281}, "bond_angles_degrees": [112.1, 115.1, 128.5], "iao_charge": 0.37, "iao_charge_in_the_clean_stack": -0.01}, {"atom": "Si118", "bonds_angstrom": {"N139": 1.738, "N129": 1.765, "N134": 1.795, "S237": 2.092}, "bond_angles_degrees": [99.4, 99.6, 110.3, 111.7, 115.3, 117.7], "iao_charge": 1.3, "iao_charge_in_the_clean_stack": 1.19}], "new_bonds_angstrom": {"Si118–S237": 2.09, "Si147–S237": 2.13}, "broken_bonds_angstrom": {"Si112–Si118": 3.69}, "largest_move_of_a_host_atom_angstrom": {"within 5 Å": 0.88, "beyond": 0.49}, "included_correction_for_periodic_images_eV": -0.08}, {"charge": "−1", "net_spin_moment_mu_B": 0, "atoms": [{"atom": "S237", "bonds_angstrom": {"Si147": 2.116, "Si155": 2.264}, "bond_angles_degrees": [122.2], "iao_charge": -0.48}, {"atom": "Si147", "bonds_angstrom": {"O186": 1.625, "N140": 1.731, "N132": 1.818, "S237": 2.116}, "bond_angles_degrees": [86.6, 103.0, 105.5, 113.3, 115.7, 131.6], "iao_charge": 1.42, "iao_charge_in_the_clean_stack": 1.41}], "new_bonds_angstrom": {"Si147–S237": 2.12, "Si155–S237": 2.26}, "largest_move_of_a_host_atom_angstrom": {"within 5 Å": 0.47, "beyond": 0.14}, "included_correction_for_periodic_images_eV": 0.14, "near_atoms_angstrom": {"Si147": [0.5, 0.8, -0.01], "S237": [-0.89, -0.79, -0.02], "O186": [0.6, 1.28, 1.54], "N140": [2.0, 0.4, -0.77], "N132": [0.09, 1.71, -1.53], "Si163": [1.19, 0.55, -2.33], "N139": [0.24, -0.86, -2.64], "O209": [-0.77, -0.78, 2.69], "Si183": [0.33, 0.35, 2.9], "Si155": [-2.14, -1.32, 1.8], "Si118": [-1.51, -0.82, -2.64], "N134": [-2.35, 0.78, -2.28], "Si180": [-1.43, 2.27, -2.13], "O215": [2.06, -2.59, -1.37], "Si160": [1.09, -2.36, -2.64], "Si167": [3.68, 0.45, -0.9], "O212": [-3.13, -2.12, 0.57], "N129": [-2.22, -2.38, -2.12], "Si171": [-3.53, -2.17, -0.97]}}], "higher_forms_with_the_passivant": {"charge +1": {"r²SCAN": [{"eV_higher": 0.46, "net_spin_moment_mu_B": 0, "new_bonds_angstrom": {"N139–S237": 1.87, "Si147–S237": 2.15}}]}}, "charges_tried_and_not_held_with_the_passivant": {"HSE06": {"0": "a hole lay in the stack's own filled states, wholly or in part"}, "r²SCAN": {"0": "a hole lay in the stack's own filled states, wholly or in part"}}, "run_times": ["r²SCAN relaxation in our DFT code, 8 runs (235 to 236 atoms): 60 to 185 s each on 16 vCPUs (AMD EPYC).", "search of the defect's forms with the learned potential PET-MAD, 3 runs (235 to 236 atoms): 269 to 300 s each on 16 vCPUs (AMD EPYC, Intel Xeon).", "r²SCAN single point with a search for lower states in our DFT code, 4 runs (235 to 236 atoms): 84 to 131 s each on 16 vCPUs (AMD EPYC).", "r²SCAN rough single points on the proposed forms in our DFT code, 4 runs (235 to 236 atoms): 31 to 113 s each on 16 vCPUs (AMD EPYC, AMD EPYC 9755, Intel Xeon 6975P-C).", "HSE06 relaxation in our DFT code (236 atoms): 245 s on 16 vCPUs (AMD EPYC).", "HSE06 single point with a search for lower states in our DFT code, 4 runs (235 to 236 atoms): 29 to 38 s each on one H200.", "HSE06 relaxation in our DFT code, 3 runs (235 atoms): 14 to 23 s each on one H200.", "HISS single point with a search for lower states in our DFT code, 4 runs (235 to 236 atoms): 46 to 55 s each on one H200.", "TASK single point with a search for lower states in our DFT code, 4 runs (235 to 236 atoms): 90 to 179 s each on 16 vCPUs (AMD EPYC).", "r²SCAN relaxation in our DFT code, 10 runs (236 atoms): 11 to 29 s each on one H100.", "relaxations with a learned potential, and not DFT, 4 runs (236 atoms): 7 to 16 s each on one shared H100.", "r²SCAN single point with a search for lower states in our DFT code, 2 runs (236 atoms): 13 to 16 s each on one H100.", "HSE06 relaxation in our DFT code, 3 runs (236 atoms): 18 to 40 s each on one H100.", "HSE06 single point with a search for lower states in our DFT code, 2 runs (236 atoms): 30 to 44 s each on one H100.", "HISS single point with a search for lower states in our DFT code, 2 runs (236 atoms): 50 to 51 s each on one H100.", "TASK single point with a search for lower states in our DFT code, 2 runs (236 atoms): 15 to 19 s each on one H100."]}